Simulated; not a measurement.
{"material": "α-FeSi₂ on O-terminated diamond(001)", "family": "contacts to diamond", "design": {"semiconductor": "diamond", "face": "(001)", "contact": "alpha-FeSi2", "termination": "O"}, "name": "α-FeSi₂ on O-terminated diamond(001)", "semiconductor": "diamond", "semiconductor_face": "(001)", "contact": "alpha-FeSi2", "contact_structure": "tetragonal", "contact_space_group": "P4/mmm", "spin": "none, so any magnetic order is left out", "terminating_element": "O", "segregated_element": null, "method": "Periodic cells of alternating semiconductor and contact, each with two interfaces and its own orientation of the contact, which takes the strain. The learned potential PET-MAD chose each cell's endings and arrangement. Our DFT code then relaxed all but the semiconductor's middle in r²SCAN (PAW, 480 eV). A barrier joins r²SCAN's Fermi level to the bulk's HSE06 band edges through the electrostatic potential in that middle, with spin–orbit coupling in the valence edge. It and the interface energy are means of the cell's two interfaces. The interface energy is against the bulk semiconductor and the strained contact, whose strain energy is the learned potential's, at the chemical potentials given, which are in the middle of any range that is left free, and against the pure element for any added atoms. That with no reservoir has each cell at the potentials that favour it least, of those that the two crystals allow. A relaxation has settled once its forces are under 0.12 eV/Å and the next step promises under 0.03 eV, or once they are under 0.35 eV/Å and two steps have gained under 0.03 eV.", "check_against_measurements": {"summary": "This method failed its comparison with measurements on such contacts. Against published hole barriers of 38 contacts on bare or terminated diamond, it was 0.62 eV off (root mean square), and 0.31 eV too high on average. The difference between two contacts or terminations was 0.66 eV off, which ties with the 0.67 eV of predicting none. Compounds and interface energies are unchecked. That comparison came before terminated faces were made to keep their order, and a rerun of most of those cases was no better. The calculated gap is 5.30 eV, against a measured 5.47 (as quoted by Baumann and Nemanich, Journal of Applied Physics 83, 2072, 1998). So these values are this method's, and aren't known to be a real contact's.", "properties": {}}, "notes": ["the interface energy includes the added atoms' binding, against their own gas or crystal, so it can be negative", "every interface is clean and at 0 K; the search lets the outer 3 to 4 Å of each crystal mix, which for a reactive metal can take up most or all of the contact, as that may be only 11 Å thick", "the search is short and can miss the lowest arrangement, and the barriers have no image lowering or band bending", "the k-mesh is shifted to leave out the zone's centre, so states at a band's very edge aren't sampled; a negative barrier means that the Fermi level lies in the band, and its size is rough", "VASP supplied the band edges' small steps from the k-mesh to the true extrema, and the spin–orbit shift", "each face has one terminating atom for each of its outer atoms, and the search favoured arrangements that keep that layer on it under the contact"], "electron_barrier_eV": 3.58, "hole_barrier_eV": 1.72, "hse06_band_gap_eV": 5.3, "interface_energy_J_per_m2": -3.65, "interface_energy_with_no_reservoir_J_per_m2": -3.57, "values_are": "means over the cells", "cells_without_a_result": 0, "barrier_standard_error_eV": 0.57, "barrier_standard_error_is": "from these cells' scatter", "chemical_potentials_against_the_elements_eV": {"C": 0.0, "Fe": -0.32, "Si": -0.16}, "cells": [{"contact_face": "(100)", "contact_strains_percent": [-1.3, -6.2], "area_angstrom2": 25.4, "formula": "C88Fe10O8Si23", "electron_barrier_eV": 4.14, "hole_barrier_eV": 1.15, "interface_energy_J_per_m2": -3.59, "k_mesh": [6, 6, 1], "largest_force_eV_per_angstrom": 0.346, "relaxation_settled": true, "thickest_mixed_layer_angstrom": 0.0, "contact_atoms": 33, "contact_atoms_over_3.6_angstrom_from_the_semiconductors": 26, "structure_from_the_learned_potential": {"lattice_angstrom": [[5.035, 0.0, 0.0], [0.0, 5.035, 0.0], [2.519, 1.256, 37.94]], "species": ["Si", "Si", "Si", "Si", "Fe", "Fe", "Si", "Si", "Si", "O", "O", "O", "O", "C", "C", "C", "C", "C", "C", "C", "C", "C", "C", "C", "C", "C", "C", "C", "C", "C", "C", "C", "C", "C", "C", "C", "C", "C", "C", "C", "C", "C", "C", "C", "C", "C", "C", "C", "C", "C", "C", "C", "C", "C", "C", "C", "C", "C", "C", "C", "C", "C", "C", "C", "C", "C", "C", "C", "C", "C", "C", "C", "C", "C", "C", "C", "C", "C", "C", "C", "C", "C", "C", "C", "C", "C", "C", "C", "C", "C", "C", "C", "C", "C", "C", "C", "C", "C", "C", "C", "C", "O", "O", "O", "O", "Si", "Si", "Si", "Si", "Fe", "Fe", "Si", "Si", "Si", "Si", "Fe", "Fe", "Si", "Si", "Si", "Si", "Fe", "Fe", "Si", "Si", "Si", "Si", "Fe", "Fe"], "cartesian_positions_angstrom": [[1.168, 1.254, -14.365], [3.868, 1.254, -14.366], [3.886, 3.772, -14.296], [1.152, 3.772, -14.292], [2.522, 2.507, -13.014], [2.519, -0.003, -13.014], [1.149, 1.252, -11.732], [3.886, 1.252, -11.73], [2.521, 3.77, -11.155], [3.828, 3.773, -10.179], [1.228, 3.77, -10.165], [1.314, 1.261, -10.104], [3.725, 1.26, -10.099], [0.838, 3.772, -8.852], [4.21, 3.779, -8.86], [4.217, 1.258, -8.845], [0.832, 1.264, -8.847], [3.864, 0.003, -8.024], [1.173, 5.033, -8.025], [3.865, 2.519, -8.032], [1.183, 2.518, -8.02], [2.517, 0.003, -7.212], [2.527, 2.521, -7.205], [0.003, -0.01, -7.042], [0.003, 2.52, -7.052], [2.518, 1.258, -6.279], [2.517, 3.786, -6.286], [0.0, 1.257, -6.187], [0.001, 3.772, -6.184], [1.271, 1.256, -5.343], [3.765, 1.257, -5.341], [3.762, 3.777, -5.347], [1.274, 3.778, -5.344], [3.767, -0.003, -4.452], [1.27, 2.516, -4.454], [1.27, 0.001, -4.449], [3.764, 2.518, -4.454], [2.518, 2.518, -3.561], [2.518, 0.0, -3.561], [0.0, 2.518, -3.561], [0.0, 0.0, -3.561], [2.518, 3.777, -2.67], [2.518, 1.259, -2.67], [0.0, 3.777, -2.67], [0.0, 1.259, -2.67], [3.777, 1.259, -1.78], [3.777, 3.777, -1.78], [1.259, 1.259, -1.78], [1.259, 3.777, -1.78], [3.777, 2.518, -0.89], [3.777, 5.036, -0.89], [1.259, 2.518, -0.89], [1.259, 5.036, -0.89], [0.0, 0.0, 0.0], [0.0, 2.518, 0.0], [2.518, 0.0, 0.0], [2.518, 2.518, 0.0], [0.0, 1.259, 0.89], [0.0, 3.777, 0.89], [2.518, 1.259, 0.89], [2.518, 3.777, 0.89], [1.259, 3.777, 1.78], [1.259, 1.259, 1.78], [3.777, 3.777, 1.78], [3.777, 1.259, 1.78], [1.259, 0.0, 2.67], [1.259, 2.518, 2.67], [3.777, 0.0, 2.67], [3.777, 2.518, 2.67], [2.518, 2.518, 3.561], [2.518, 0.0, 3.561], [5.036, 2.518, 3.561], [5.036, 0.0, 3.561], [2.518, 1.258, 4.443], [2.515, 3.777, 4.443], [5.034, 1.259, 4.454], [5.033, 3.777, 4.454], [1.272, 1.256, 5.338], [1.27, 3.773, 5.338], [3.762, 1.251, 5.34], [3.76, 3.777, 5.337], [1.264, 5.032, 6.228], [3.757, 5.031, 6.232], [3.761, 2.515, 6.223], [1.275, 2.514, 6.224], [5.036, 2.519, 7.061], [5.029, 5.032, 7.076], [2.51, 5.036, 7.168], [2.516, 2.518, 7.165], [0.001, 1.264, 7.923], [-0.002, 3.771, 7.932], [2.521, 1.259, 8.089], [2.514, 3.776, 8.091], [3.863, 1.26, 8.903], [1.178, 1.255, 8.898], [3.854, 3.768, 8.906], [1.175, 3.776, 8.909], [4.219, 2.515, 9.723], [0.814, 5.037, 9.716], [4.215, 5.031, 9.72], [0.817, 2.511, 9.722], [3.772, -0.003, 11.0], [1.249, 0.003, 10.995], [3.786, 2.521, 11.003], [1.25, 2.518, 11.006], [3.683, 5.03, 12.623], [3.685, 2.513, 12.625], [1.341, 5.03, 12.621], [1.345, 2.512, 12.628], [5.035, 3.771, 13.959], [5.034, 1.253, 13.959], [3.672, 5.031, 15.36], [3.672, 2.513, 15.36], [1.361, 5.03, 15.359], [1.361, 2.512, 15.359], [5.037, 1.251, 16.726], [5.037, 3.769, 16.726], [1.368, 5.029, 18.096], [1.368, 2.511, 18.095], [3.667, 5.03, 18.097], [3.667, 2.512, 18.096], [5.038, 1.25, 19.452], [5.038, 3.768, 19.452], [1.367, 5.027, 20.847], [1.365, 2.51, 20.842], [3.67, 5.029, 20.849], [3.672, 2.511, 20.844], [5.038, 1.246, 22.178], [5.038, 3.771, 22.178]]}, "structure_relaxed_in_r2scan": {"lattice_angstrom": [[5.035, 0.0, 0.0], [0.0, 5.035, 0.0], [2.523, 1.256, 37.948]], "species": ["Si", "Si", "Si", "Si", "Fe", "Fe", "Si", "Si", "Si", "O", "O", "O", "O", "C", "C", "C", "C", "C", "C", "C", "C", "C", "C", "C", "C", "C", "C", "C", "C", "C", "C", "C", "C", "C", "C", "C", "C", "C", "C", "C", "C", "C", "C", "C", "C", "C", "C", "C", "C", "C", "C", "C", "C", "C", "C", "C", "C", "C", "C", "C", "C", "C", "C", "C", "C", "C", "C", "C", "C", "C", "C", "C", "C", "C", "C", "C", "C", "C", "C", "C", "C", "C", "C", "C", "C", "C", "C", "C", "C", "C", "C", "C", "C", "C", "C", "C", "C", "C", "C", "C", "C", "O", "O", "O", "O", "Si", "Si", "Si", "Si", "Fe", "Fe", "Si", "Si", "Si", "Si", "Fe", "Fe", "Si", "Si", "Si", "Si", "Fe", "Fe", "Si", "Si", "Si", "Si", "Fe", "Fe"], "cartesian_positions_angstrom": [[1.162, 1.26, -14.328], [3.867, 1.26, -14.328], [3.89, 3.778, -14.334], [1.138, 3.778, -14.333], [2.515, 2.53, -13.005], [2.515, -0.011, -13.006], [1.158, 1.26, -11.714], [3.872, 1.26, -11.714], [2.516, 3.778, -11.145], [3.812, 3.778, -10.154], [1.224, 3.777, -10.149], [1.308, 1.259, -10.09], [3.723, 1.258, -10.09], [0.828, 3.775, -8.835], [4.212, 3.776, -8.841], [4.218, 1.258, -8.829], [0.812, 1.259, -8.829], [3.863, -0.003, -8.015], [1.178, 5.035, -8.014], [3.863, 2.518, -8.017], [1.18, 2.517, -8.012], [2.521, 0.002, -7.209], [2.523, 2.516, -7.208], [0.002, -0.003, -7.03], [0.001, 2.52, -7.032], [2.518, 1.258, -6.281], [2.519, 3.776, -6.283], [0.002, 1.259, -6.176], [0.0, 3.776, -6.176], [1.274, 1.257, -5.339], [3.763, 1.258, -5.339], [3.764, 3.774, -5.339], [1.273, 3.773, -5.339], [3.765, -0.002, -4.45], [1.271, 2.514, -4.447], [1.27, -0.002, -4.45], [3.764, 2.516, -4.448], [2.518, 2.518, -3.561], [2.518, 0.0, -3.561], [0.0, 2.518, -3.561], [0.0, 0.0, -3.561], [2.518, 3.777, -2.67], [2.518, 1.259, -2.67], [0.0, 3.777, -2.67], [0.0, 1.259, -2.67], [3.777, 1.259, -1.78], [3.777, 3.777, -1.78], [1.259, 1.259, -1.78], [1.259, 3.777, -1.78], [3.777, 2.518, -0.89], [3.777, 5.036, -0.89], [1.259, 2.518, -0.89], [1.259, 5.036, -0.89], [0.0, 0.0, 0.0], [0.0, 2.518, 0.0], [2.518, 0.0, 0.0], [2.518, 2.518, 0.0], [0.0, 1.259, 0.89], [0.0, 3.777, 0.89], [2.518, 1.259, 0.89], [2.518, 3.777, 0.89], [1.259, 3.777, 1.78], [1.259, 1.259, 1.78], [3.777, 3.777, 1.78], [3.777, 1.259, 1.78], [1.259, 0.0, 2.67], [1.259, 2.518, 2.67], [3.777, 0.0, 2.67], [3.777, 2.518, 2.67], [2.518, 2.518, 3.561], [2.518, 0.0, 3.561], [5.036, 2.518, 3.561], [5.036, 0.0, 3.561], [2.52, 1.259, 4.446], [2.518, 3.777, 4.447], [5.036, 1.259, 4.454], [5.037, 3.776, 4.455], [1.274, 1.255, 5.34], [1.273, 3.78, 5.345], [3.764, 1.255, 5.341], [3.764, 3.779, 5.341], [1.275, 5.038, 6.241], [3.761, 5.034, 6.234], [3.766, 2.517, 6.228], [1.276, 2.516, 6.229], [5.038, 2.516, 7.07], [5.033, 5.033, 7.073], [2.522, 5.038, 7.18], [2.521, 2.519, 7.175], [0.003, 1.258, 7.924], [0.002, 3.774, 7.924], [2.519, 1.262, 8.104], [2.524, 3.777, 8.103], [3.861, 1.259, 8.909], [1.178, 1.255, 8.911], [3.863, 3.781, 8.912], [1.181, 3.784, 8.905], [4.22, 2.519, 9.725], [0.807, 5.035, 9.725], [4.22, 5.039, 9.731], [0.812, 2.522, 9.722], [3.763, 0.003, 11.007], [1.259, 0.001, 11.001], [3.773, 2.518, 11.004], [1.268, 2.521, 11.001], [3.682, 5.035, 12.629], [3.683, 2.517, 12.626], [1.349, 5.035, 12.624], [1.351, 2.517, 12.624], [5.035, 3.776, 13.976], [5.036, 1.258, 13.976], [3.67, 5.035, 15.374], [3.67, 2.517, 15.374], [1.366, 5.035, 15.373], [1.367, 2.517, 15.373], [5.037, 1.258, 16.746], [5.037, 3.775, 16.746], [1.376, 5.034, 18.118], [1.376, 2.516, 18.117], [3.663, 5.034, 18.119], [3.662, 2.516, 18.118], [5.037, 1.258, 19.473], [5.037, 3.775, 19.473], [1.374, 5.034, 20.863], [1.373, 2.516, 20.857], [3.666, 5.034, 20.863], [3.667, 2.516, 20.857], [5.038, 1.256, 22.194], [5.038, 3.776, 22.194]]}}, {"contact_face": "(001)", "contact_strains_percent": [-6.2, -6.2], "area_angstrom2": 25.4, "formula": "C88Fe12O8Si24", "electron_barrier_eV": 3.01, "hole_barrier_eV": 2.28, "interface_energy_J_per_m2": -3.7, "k_mesh": [6, 6, 1], "largest_force_eV_per_angstrom": 0.264, "relaxation_settled": true, "thickest_mixed_layer_angstrom": 0.0, "contact_atoms": 36, "contact_atoms_over_3.6_angstrom_from_the_semiconductors": 28, "structure_from_the_learned_potential": {"lattice_angstrom": [[5.035, 0.0, 0.0], [0.0, 5.035, 0.0], [-0.023, -1.28, 37.515]], "species": ["Si", "Si", "Si", "Si", "Fe", "Fe", "Fe", "Fe", "Si", "Si", "Si", "Si", "O", "O", "O", "O", "C", "C", "C", "C", "C", "C", "C", "C", "C", "C", "C", "C", "C", "C", "C", "C", "C", "C", "C", "C", "C", "C", "C", "C", "C", "C", "C", "C", "C", "C", "C", "C", "C", "C", "C", "C", "C", "C", "C", "C", "C", "C", "C", "C", "C", "C", "C", "C", "C", "C", "C", "C", "C", "C", "C", "C", "C", "C", "C", "C", "C", "C", "C", "C", "C", "C", "C", "C", "C", "C", "C", "C", "C", "C", "C", "C", "C", "C", "C", "C", "C", "C", "C", "C", "C", "C", "C", "C", "O", "O", "O", "O", "Si", "Si", "Si", "Si", "Fe", "Fe", "Fe", "Fe", "Si", "Si", "Si", "Si", "Si", "Si", "Si", "Si", "Fe", "Fe", "Fe", "Fe", "Si", "Si", "Si", "Si"], "cartesian_positions_angstrom": [[1.274, 3.777, -14.55], [1.274, 1.259, -14.549], [3.782, 3.777, -14.55], [3.782, 1.259, -14.55], [5.044, 0.001, -13.11], [5.044, 2.519, -13.11], [2.527, 0.002, -13.073], [2.527, 2.52, -13.073], [3.799, 1.262, -11.72], [3.799, 3.779, -11.72], [1.254, 1.263, -11.72], [1.253, 3.779, -11.72], [3.763, 1.258, -10.116], [3.77, 3.773, -10.113], [1.28, 1.261, -10.115], [1.273, 3.772, -10.114], [4.222, 1.256, -8.835], [4.225, 3.773, -8.831], [0.821, 1.256, -8.833], [0.821, 3.774, -8.83], [1.176, 2.514, -8.015], [3.863, 2.513, -8.016], [3.861, -0.002, -8.019], [1.181, -0.002, -8.019], [2.521, -0.005, -7.202], [2.52, 2.517, -7.202], [0.002, 2.516, -7.036], [5.039, -0.002, -7.042], [2.518, 3.778, -6.276], [2.518, 1.254, -6.277], [0.002, 3.774, -6.182], [5.037, 1.256, -6.181], [1.271, 1.257, -5.339], [3.767, 3.775, -5.339], [3.765, 1.258, -5.34], [1.273, 3.775, -5.338], [1.27, 2.515, -4.45], [3.765, 2.517, -4.45], [1.273, -0.001, -4.45], [3.763, -0.002, -4.45], [2.518, 2.518, -3.561], [2.518, 0.0, -3.561], [0.0, 2.518, -3.561], [0.0, 0.0, -3.561], [2.518, 3.777, -2.67], [2.518, 1.259, -2.67], [0.0, 3.777, -2.67], [0.0, 1.259, -2.67], [3.777, 1.259, -1.78], [3.777, 3.777, -1.78], [1.259, 1.259, -1.78], [1.259, 3.777, -1.78], [3.777, 2.518, -0.89], [3.777, 5.036, -0.89], [1.259, 2.518, -0.89], [1.259, 5.036, -0.89], [0.0, 0.0, 0.0], [0.0, 2.518, 0.0], [2.518, 0.0, 0.0], [2.518, 2.518, 0.0], [0.0, 1.259, 0.89], [0.0, 3.777, 0.89], [2.518, 1.259, 0.89], [2.518, 3.777, 0.89], [1.259, 3.777, 1.78], [1.259, 1.259, 1.78], [3.777, 3.777, 1.78], [3.777, 1.259, 1.78], [1.259, 0.0, 2.67], [1.259, 2.518, 2.67], [3.777, 0.0, 2.67], [3.777, 2.518, 2.67], [2.518, 2.518, 3.561], [2.518, 0.0, 3.561], [5.036, 2.518, 3.561], [5.036, 0.0, 3.561], [5.032, 1.259, 4.442], [5.031, 3.776, 4.442], [2.515, 1.258, 4.453], [2.516, 3.778, 4.453], [3.787, 1.259, 5.339], [1.242, 3.778, 5.338], [1.242, 1.259, 5.34], [3.788, 3.781, 5.339], [1.238, 2.518, 6.229], [3.788, 0.002, 6.231], [3.784, 2.521, 6.227], [1.239, 5.035, 6.23], [2.512, 5.037, 7.07], [2.512, 2.52, 7.068], [5.029, 2.52, 7.168], [5.032, 0.002, 7.173], [2.512, 1.261, 7.929], [2.512, 3.779, 7.928], [5.033, 3.777, 8.1], [5.027, 1.26, 8.1], [1.335, 1.262, 8.909], [3.688, 3.779, 8.908], [1.339, 3.78, 8.912], [3.685, 1.259, 8.912], [3.329, 5.035, 9.726], [1.693, 2.52, 9.726], [3.327, 2.52, 9.722], [1.695, 5.041, 9.727], [3.791, 5.041, 11.007], [3.791, 2.524, 11.003], [1.232, 2.524, 11.007], [1.236, 5.043, 11.009], [3.758, 5.035, 12.611], [3.758, 2.517, 12.609], [1.266, 2.518, 12.611], [1.267, 5.035, 12.612], [5.03, 1.259, 13.966], [5.03, 3.777, 13.966], [2.513, 1.259, 14.002], [2.513, 3.777, 14.002], [1.251, 2.52, 15.438], [1.252, 5.038, 15.438], [3.779, 2.52, 15.438], [3.779, 5.038, 15.438], [3.769, 2.505, 17.758], [3.769, 5.023, 17.758], [1.252, 2.505, 17.758], [1.252, 5.023, 17.758], [2.511, 1.246, 19.207], [2.511, 3.764, 19.207], [5.028, 1.246, 19.201], [5.028, 3.764, 19.201], [3.771, 2.508, 20.649], [3.771, 5.025, 20.65], [1.253, 2.507, 20.65], [1.253, 5.025, 20.65]]}, "structure_relaxed_in_r2scan": {"lattice_angstrom": [[5.035, 0.0, 0.0], [0.0, 5.035, 0.0], [-0.005, -1.262, 37.657]], "species": ["Si", "Si", "Si", "Si", "Fe", "Fe", "Fe", "Fe", "Si", "Si", "Si", "Si", "O", "O", "O", "O", "C", "C", "C", "C", "C", "C", "C", "C", "C", "C", "C", "C", "C", "C", "C", "C", "C", "C", "C", "C", "C", "C", "C", "C", "C", "C", "C", "C", "C", "C", "C", "C", "C", "C", "C", "C", "C", "C", "C", "C", "C", "C", "C", "C", "C", "C", "C", "C", "C", "C", "C", "C", "C", "C", "C", "C", "C", "C", "C", "C", "C", "C", "C", "C", "C", "C", "C", "C", "C", "C", "C", "C", "C", "C", "C", "C", "C", "C", "C", "C", "C", "C", "C", "C", "C", "C", "C", "C", "O", "O", "O", "O", "Si", "Si", "Si", "Si", "Fe", "Fe", "Fe", "Fe", "Si", "Si", "Si", "Si", "Si", "Si", "Si", "Si", "Fe", "Fe", "Fe", "Fe", "Si", "Si", "Si", "Si"], "cartesian_positions_angstrom": [[1.27, 3.777, -14.604], [1.27, 1.259, -14.604], [3.774, 3.777, -14.604], [3.774, 1.259, -14.604], [5.039, 0.0, -13.128], [5.039, 2.518, -13.128], [2.521, 0.001, -13.087], [2.522, 2.519, -13.087], [3.795, 1.26, -11.729], [3.795, 3.777, -11.728], [1.248, 1.26, -11.73], [1.248, 3.777, -11.73], [3.751, 1.262, -10.114], [3.752, 3.776, -10.112], [1.29, 1.261, -10.115], [1.288, 3.774, -10.115], [4.222, 1.264, -8.842], [4.219, 3.779, -8.838], [0.818, 1.262, -8.844], [0.816, 3.777, -8.843], [1.174, 2.52, -8.02], [3.858, 2.519, -8.02], [3.858, 0.006, -8.021], [1.176, 0.002, -8.024], [2.516, 0.005, -7.212], [2.515, 2.524, -7.207], [-0.002, 2.518, -7.038], [5.036, 0.006, -7.037], [2.517, 3.786, -6.283], [2.522, 1.261, -6.282], [-0.001, 3.778, -6.187], [5.035, 1.264, -6.179], [1.273, 1.263, -5.34], [3.764, 3.779, -5.343], [3.766, 1.261, -5.334], [1.27, 3.78, -5.342], [1.27, 2.522, -4.451], [3.766, 2.524, -4.45], [1.274, 0.003, -4.451], [3.761, -0.001, -4.45], [2.518, 2.518, -3.561], [2.518, 0.0, -3.561], [0.0, 2.518, -3.561], [0.0, 0.0, -3.561], [2.518, 3.777, -2.67], [2.518, 1.259, -2.67], [0.0, 3.777, -2.67], [0.0, 1.259, -2.67], [3.777, 1.259, -1.78], [3.777, 3.777, -1.78], [1.259, 1.259, -1.78], [1.259, 3.777, -1.78], [3.777, 2.518, -0.89], [3.777, 5.036, -0.89], [1.259, 2.518, -0.89], [1.259, 5.036, -0.89], [0.0, 0.0, 0.0], [0.0, 2.518, 0.0], [2.518, 0.0, 0.0], [2.518, 2.518, 0.0], [0.0, 1.259, 0.89], [0.0, 3.777, 0.89], [2.518, 1.259, 0.89], [2.518, 3.777, 0.89], [1.259, 3.777, 1.78], [1.259, 1.259, 1.78], [3.777, 3.777, 1.78], [3.777, 1.259, 1.78], [1.259, 0.0, 2.67], [1.259, 2.518, 2.67], [3.777, 0.0, 2.67], [3.777, 2.518, 2.67], [2.518, 2.518, 3.561], [2.518, 0.0, 3.561], [5.036, 2.518, 3.561], [5.036, 0.0, 3.561], [5.031, 1.258, 4.443], [5.031, 3.777, 4.442], [2.512, 1.26, 4.454], [2.515, 3.776, 4.455], [3.786, 1.256, 5.338], [1.239, 3.78, 5.337], [1.239, 1.258, 5.338], [3.788, 3.772, 5.338], [1.242, 2.519, 6.223], [3.786, -0.004, 6.226], [3.79, 2.514, 6.229], [1.238, 5.037, 6.23], [2.512, 5.036, 7.066], [2.513, 2.517, 7.063], [5.037, 2.517, 7.17], [5.028, -0.004, 7.171], [2.518, 1.26, 7.922], [2.519, 3.775, 7.919], [5.036, 3.773, 8.097], [5.031, 1.256, 8.094], [1.337, 1.256, 8.901], [3.694, 3.782, 8.906], [1.342, 3.769, 8.901], [3.693, 1.26, 8.908], [3.328, 5.037, 9.724], [1.701, 2.512, 9.721], [3.332, 2.522, 9.72], [1.698, 5.031, 9.717], [3.804, 5.038, 10.994], [3.803, 2.516, 10.99], [1.23, 2.513, 10.992], [1.23, 5.032, 10.99], [3.76, 5.032, 12.607], [3.76, 2.514, 12.606], [1.272, 2.514, 12.607], [1.272, 5.032, 12.605], [5.034, 1.255, 13.962], [5.033, 3.773, 13.961], [2.516, 1.255, 14.006], [2.516, 3.773, 14.006], [1.25, 2.514, 15.481], [1.25, 5.032, 15.481], [3.781, 2.514, 15.48], [3.781, 5.032, 15.48], [3.777, 2.514, 17.819], [3.777, 5.032, 17.819], [1.261, 2.514, 17.82], [1.261, 5.032, 17.82], [2.519, 1.255, 19.275], [2.519, 3.773, 19.275], [5.036, 1.255, 19.268], [5.036, 3.773, 19.268], [3.778, 2.514, 20.723], [3.778, 5.032, 20.723], [1.259, 2.514, 20.724], [1.259, 5.032, 20.724]]}}], "notes_on_the_results": {"notes": ["the search could add or remove atoms at the chemical potentials given, as if from a reservoir, and the interface energy includes what that gained; had the two crystals been their only source, with pure elements left over, the same cells would give −3.57 J/m², or less if those elements reacted in turn"]}, "run_times": ["structure search with the learned potential PET-MAD, 5 runs (129 to 164 atoms): 953 to 1,365 s each on 16 vCPUs (AMD EPYC, Intel Xeon).", "r²SCAN relaxation in our DFT code, 2 runs (129 to 132 atoms): 170 to 259 s each on 16 vCPUs (AMD EPYC, Intel Xeon).", "r²SCAN single point in our DFT code, 2 runs (129 to 132 atoms): 288 to 423 s each on 16 vCPUs (AMD EPYC)."]}